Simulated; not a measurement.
{"formula": "CaLa2Ir", "space_group": "R-3m", "property": "plasma frequency and Fermi velocity", "method": {"name": "r²SCAN", "program": "The DFT code and BoltzTraP2 26.3.1", "known_error": "In our tests on 28 metals, its plasma frequencies missed the measured ones by 13% in the median and were mostly too high, most of all in the magnets Fe and FeSn, at 1.7 and 2.6 times the measured."}, "notes": ["BoltzTraP2 interpolated the bands from 1128 irreducible k-points. The sums over the Fermi surface are at 300 K, without spin–orbit coupling. The plasma frequency is Drude's, unscreened. All electrons are taken to have one mean free path λ, which isn't calculated. Correlations that make electrons heavier are left out."], "caution": "The crystal's structure or ground state is in some doubt; see the notes after the results.", "values": {"plasma_frequency_eV": 3.21, "rms_fermi_velocity_1e5_m_per_s": 4.09, "resistivity_times_mean_free_path_1e-16_ohm_m2": 20.6, "lowest_plasma_frequency_eV": 3.19, "highest_plasma_frequency_eV": 3.23, "resistivity_times_mean_free_path_along_best_axis_1e-16_ohm_m2": 20.6, "resistivity_times_mean_free_path_along_worst_axis_1e-16_ohm_m2": 20.7}, "structure": {"cell": {"a": 4.182, "c": 30.202}, "sites": [["Ca", "3a", 0, 0, 0], ["La", "6c", 0, 0, 0.2174], ["Ir", "3b", 0, 0, 0.5]], "relaxed_in": "r²SCAN", "starting_structure": "a calculated one from the Alexandria database"}, "ground_state": {"method": "r²SCAN", "program": "dft", "energy_above_hull_meV_per_atom": 35, "magnetic_order": "none"}, "notes_on_the_results": {"notes": ["The plasma frequency is 3.23 eV in the ab plane and 3.19 along c, with a root mean square of 3.21. On their own k-mesh, these sums have 0.90 states per eV and atom at the Fermi level.", "The resistivity times λ is 20.6 × 10⁻¹⁶ Ω m² in the ab plane and 20.7 along c, with a harmonic mean of 20.6.", "The remaining notes are on the crystal's structure and ground state.", "Another structure of this formula, one from Alexandria in space group R3m, lies 8 meV per atom below the crystal."]}, "run_times": {"this_property": ["r²SCAN single point with band energies, 5 runs (4 atoms, 392 k-points): from 12 s (bands at 66 k-points) to 23 s (bands at 320 k-points) on 4 vCPUs (AMD EPYC), summing to 97 s.", "r²SCAN single point with band energies, 2 runs (4 atoms, 392 k-points): 12 s (bands at 438 k-points) and 13 s (bands at 1,128 k-points) on 16 vCPUs (AMD EPYC).", "BoltzTraP2, band interpolation and Boltzmann transport, 4 runs (4 atoms, 5 bands): from 3 s (66 irreducible k-points) to 10 s (1,128 irreducible k-points) on 4 vCPUs (Intel Xeon), summing to 20 s.", "Together these used 14 vCPU-minutes."]}}